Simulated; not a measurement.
{"formula": "K3MnCrO8", "space_group": "R3m", "property": "Seebeck coefficient against doping and temperature", "of": {"carriers": "electrons"}, "method": {"name": "Boltzmann equation at a constant relaxation time, on HSE06's bands with spin–orbit coupling, as our own script fitted them to its levels and r²SCAN's", "program": "The DFT code and BoltzTraP2 26.3.1", "known_error": "In our only tests with gaps over 1 eV in r²SCAN, on three oxides and TiCoSb, whose gaps reach 2.2 eV, it fell short of all 14 measured coefficients, typically by a third."}, "notes": ["BoltzTraP2 interpolated the bands from 38 k-points that symmetry leaves distinct, and misses further points near the edges by about 1 meV.", "Each mass is that of one parabolic band with as many electrons and the same conductivity or Seebeck coefficient.", "The values without an axis are for grains of all orientations side by side.", "While one sign of carrier conducts, the coefficient depends on how the relaxation time changes with energy, and not on its length. The second set of values has scattering in proportion to the density of states, which in doped crystals missed measurements by more, nearly always falling short, and sometimes had the wrong sign.", "Doping only moves the Fermi level in the static crystal's bands, which is crude at 10²¹ per cm³. Phonon drag and polarons are left out, and whether the crystal can be so doped or so heated isn't calculated."], "caution": "Some of these results are doubtful; see the notes after them.", "structure": {"cell": {"a": 5.755, "c": 21.16}, "sites": [["K", "3a", 0, 0, 0], ["K", "3a", 0, 0, 0.1935], ["K", "3a", 0, 0, 0.4054], ["Mn", "3a", 0, 0, 0.6066], ["Cr", "3a", 0, 0, 0.7921], ["O", "3a", 0, 0, 0.5316], ["O", "3a", 0, 0, 0.8696], ["O", "9b", 0.1547, 0.8453, 0.7653], ["O", "9b", 0.1821, 0.8179, 0.2984]], "relaxed_in": "r²SCAN", "starting_structure": "a calculated one from the Materials Project"}, "values": {"net_doping_per_cm3": [1e+18, 1e+19, 1e+20, 1e+21], "seebeck_coefficient_microvolt_per_K": {"300 K": [-823, -625, -426, -225], "600 K": [-854, -656, -457, -256], "900 K": [-861, -663, -464, -263]}, "seebeck_coefficient_with_scattering_by_density_of_states_microvolt_per_K": {"300 K": [-866, -667, -469, -274], "600 K": [-885, -687, -488, -287], "900 K": [-877, -681, -482, -280]}, "seebeck_coefficient_by_axis_microvolt_per_K": {"a": {"300 K": [-825, -626, -428, -227], "600 K": [-855, -657, -458, -258], "900 K": [-862, -664, -465, -264]}, "c": {"300 K": [-779, -581, -382, -177], "600 K": [-816, -618, -419, -218], "900 K": [-837, -638, -440, -239]}}, "conductivity_over_relaxation_time_1e18_per_ohm_m_s": {"300 K": [0.00096, 0.0096, 0.095, 0.89], "600 K": [0.00063, 0.0063, 0.063, 0.61], "900 K": [0.00049, 0.0049, 0.049, 0.47]}, "conductivity_over_relaxation_time_by_axis_1e18_per_ohm_m_s": {"a": {"300 K": [0.0014, 0.014, 0.14, 1.3], "600 K": [0.00092, 0.0092, 0.092, 0.88], "900 K": [0.00072, 0.0072, 0.071, 0.69]}, "c": {"300 K": [0.00012, 0.0012, 0.012, 0.1], "600 K": [5.7e-05, 0.00057, 0.0056, 0.051], "900 K": [3.8e-05, 0.00038, 0.0038, 0.035]}}, "fermi_level_above_the_conduction_band_bottom_eV": {"300 K": [-0.21, -0.15, -0.09, -0.03], "600 K": [-0.45, -0.34, -0.22, -0.09], "900 K": [-0.7, -0.52, -0.34, -0.16]}, "conductivity_mass_in_electron_masses": {"300 K": [29, 29, 30, 32], "600 K": [45, 45, 45, 47], "900 K": [57, 57, 58, 60]}, "seebeck_mass_in_electron_masses": {"300 K": [13, 13, 13, 12], "600 K": [8.2, 8.1, 8.1, 7.7], "900 K": [5.8, 5.8, 5.7, 5.4]}, "highest_power_factor_over_relaxation_time_1e10_W_per_m_K2_s": {"300 K": 4.5, "600 K": 4.0, "900 K": 3.3}, "doping_at_that_power_factor_per_cm3": {"300 K": 1e+21, "600 K": 1e+21, "900 K": 1e+21}, "seebeck_coefficient_at_that_power_factor_microvolt_per_K": {"300 K": -225, "600 K": -256, "900 K": -263}, "gap_of_these_bands_eV": 2.05}, "ground_state": {"method": "r²SCAN", "program": "dft", "energy_above_hull_meV_per_atom": 8, "magnetic_order": "none"}, "notes_on_the_results": {"notes": ["The electrons are so heavy that they may hop rather than move in bands, which the calculation assumes.", "The bands are r²SCAN's, corrected by a fit to HSE06's own levels at 35 k-points. Near the edges the fit misses a point that is left out of it by about 1 meV, on average.", "The bands have a gap of 2.05 eV, against a gap of 1.07 eV in r²SCAN with spin–orbit coupling.", "Within 0.3 eV of their bottom, the conduction bands have minima at the zone-boundary point k = (0.5, 0, 0.5) (3 valleys), at the zone-boundary point k = (0, 0, 1.5) (one valley, 0.05 eV higher) and at a point near k = (0.33, 0.35, 0.11) (2 valleys, 0.13 eV higher). Here k is in the reciprocal axes of the conventional cell. Valleys with a barrier of under 15 meV between them count as one.", "The highest power factor is sought among the dopings of 10¹⁷ to 10²¹ per cm³ that give the coefficient the carriers' own sign, and leave the Fermi level within 0.5 eV of the gap. At 300, 600 and 900 K it is still rising at one of those limits.", "The remaining notes are on the crystal's structure and ground state.", "At its size, the gap in r²SCAN is typically 20 to 40% too narrow, by our tests, and can be under half the real one."]}, "run_times": {"this_property": ["r²SCAN+SOC single point with band energies, 4 runs (13 atoms, 4×4×4 k-mesh): from 8 s (bands at 4 k-points) to 26 s (bands at 50 k-points) on 16 vCPUs (AMD EPYC), summing to 55 s.", "Gaussian-process model of a hybrid's correction to the bands, 3 runs: 1 to 2 s each on 4 vCPUs (AMD EPYC), summing to 4 s.", "HSE06+SOC single point with band energies, 2 runs (13 atoms, 25 k-points, light settings): 2.4 min (bands at 18 k-points) and 2.6 min (bands at 12 k-points) on 16 vCPUs (AMD EPYC).", "BoltzTraP2, band interpolation and Boltzmann transport (13 atoms, 10 bands, 38 irreducible k-points): 4 s on 4 vCPUs (AMD EPYC).", "BoltzTraP2, band interpolation and search for valleys (13 atoms, 10 bands, 38 irreducible k-points): 2 s on 4 vCPUs (AMD EPYC).", "Together these used 95 vCPU-minutes."]}}